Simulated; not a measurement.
{"formula": "Ti8CN4", "space_group": "P-4m2", "property": "plasma frequency and Fermi velocity", "method": {"name": "r²SCAN", "program": "The DFT code and BoltzTraP2 26.3.1", "known_error": "In our tests on 28 metals, its plasma frequencies missed the measured ones by 13% in the median and were mostly too high, most of all in the magnets Fe and FeSn, at 1.7 and 2.6 times the measured."}, "notes": ["BoltzTraP2 interpolated the bands from 324 irreducible k-points. The sums over the Fermi surface are at 300 K, without spin–orbit coupling. The plasma frequency is Drude's, unscreened. All electrons are taken to have one mean free path λ, which isn't calculated. Correlations that make electrons heavier are left out."], "caution": "The crystal's structure or ground state is in some doubt; see the notes after the results.", "structure": {"cell": {"a": 4.198, "c": 8.62}, "sites": [["Ti", "2e", 0, 0, 0.2569], ["Ti", "2f", 0.5, 0.5, 0.24], ["Ti", "2g", 0, 0.5, 0.0172], ["Ti", "2g", 0, 0.5, 0.4849], ["C", "1a", 0, 0, 0], ["N", "1b", 0.5, 0.5, 0], ["N", "1d", 0, 0, 0.5], ["N", "2g", 0, 0.5, 0.2493]], "relaxed_in": "r²SCAN", "starting_structure": "a calculated one, made by putting other elements into a structure from the Materials Project or the Crystallography Open Database and relaxing it with the learned potential PET-OMat"}, "values": {"plasma_frequency_eV": 2.78, "rms_fermi_velocity_1e5_m_per_s": 2.41, "resistivity_times_mean_free_path_1e-16_ohm_m2": 17.9, "lowest_plasma_frequency_eV": 2.66, "highest_plasma_frequency_eV": 3.0, "resistivity_times_mean_free_path_along_best_axis_1e-16_ohm_m2": 16.2, "resistivity_times_mean_free_path_along_worst_axis_1e-16_ohm_m2": 18.8}, "ground_state": {"method": "r²SCAN", "program": "dft", "energy_above_hull_meV_per_atom": 55, "magnetic_order": "none"}, "notes_on_the_results": {"notes": ["The plasma frequency is 2.66 eV in the ab plane and 3.00 along c, with a root mean square of 2.78. On their own k-mesh, these sums have 0.59 states per eV and atom at the Fermi level.", "The resistivity times λ is 18.8 × 10⁻¹⁶ Ω m² in the ab plane and 16.2 along c, with a harmonic mean of 17.9.", "The remaining notes are on the crystal's structure and ground state.", "Another structure of this formula, one from Alexandria in space group R-3m, lies 24 meV per atom below the crystal."]}, "run_times": {"this_property": ["r²SCAN single point with band energies (13 atoms, 294 k-points, bands at 60 k-points): 26 s on 4 vCPUs (AMD EPYC).", "r²SCAN single point with band energies, 4 runs (13 atoms, 294 k-points): from 14 s (bands at 135 k-points) to 26 s (bands at 320 k-points) on 16 vCPUs (AMD EPYC), summing to 82 s.", "BoltzTraP2, band interpolation and Boltzmann transport, 3 runs (13 atoms, 6 bands): from 4 s (135 irreducible k-points) to 5 s (60 irreducible k-points) on 4 vCPUs (AMD EPYC), summing to 13 s.", "Together these used 24 vCPU-minutes."]}}